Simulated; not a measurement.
{"material": "amorphous SiO₂/largely crystalline HfO₂ with an oxide layer of 75% Be and 25% Tb", "family": "dipole layers between amorphous silica and largely crystalline hafnia", "design": {"dopant": "Be", "codopant": "Tb", "share": 25}, "added_cations_1e14_per_cm2": {"Be": 5.44, "Tb": 1.81}, "method": "Learned potentials made this structure. NEP89 quenched the two films, and PET-MAD relaxed them, and then, with every mass set to 25 u, melted the middle of the stack at 5000 K, held it at 3200 K for 4.5 ps, cooled it to 1400 K in 9 ps and then to 100 K, and relaxed it. r²SCAN in our DFT code at 500 eV (PAW, Γ point, dipole correction) then relaxed it for up to 12 steps, towards 0.12 eV/Å. Atoms tagged 0 stayed where the potentials put them, and those tagged 2 moved as one body. The undoped stacks' and crystalline oxides' values were calculated beforehand in our DFT code, with the same PAW files. A threshold shift is the vacuum step of a blank, which is the same stack with a layer of HfO₂, less this stack's. The learned potential is poor for open 4f shells, so it melted Y in place of Tb, and only the DFT relaxation tells the two apart. There Tb is trivalent, with its 4f electrons held in the core, so their levels are left out of the gap.", "check_against_measurements": "This method missed its check: for six elements, differences between mean shifts were 0.32 V off, where 0.25 was allowed and predicting no change gives 0.44. That supports a large change's direction, and not its size. The other quantities are unchecked. No measured shift was compared for Be. No measured shift was compared for Tb.", "limits": "There is no silicon channel, gate metal or fixed charge, and the layer was put at the interface by hand. The potentials have no explicit long-range electrostatics. PET-MAD's energies favour large dipoles more than r²SCAN's do, so it probably exaggerates differences between layers. The slab's free faces can set its gap. The melt's height is fixed by an assumed volume for each oxide, which the added thickness mostly repeats.", "note": "This is one small glass. Its step scatters from glass to glass by 0.6 to 1.2 V, depending on the layer, so only the mean of many is a prediction. A state's shares are as our DFT code divides it among the atoms, and another division would give other shares.", "caution": "Some of these results are doubtful; see the notes after them.", "zero_of_the_shifts": "The blank only adds HfO₂ to HfO₂, which should shift nothing, yet its vacuum step lies 0.26 ± 0.05 V from that of the stack with no layer, for an unknown cause. So the zero of these shifts is unsure by about that much, and those from the blank were mostly more negative than the measured ones. This layer's mean shift is negative from the blank and positive from the stack with no layer, so the calculation doesn't show which way it moves a threshold.", "threshold_shift_of_all_cells_V": {"mean": -0.131, "standard_error": 0.073, "cells": 128, "mean_from_the_stack_with_no_layer": 0.133}, "r2SCAN": {"vacuum_step_hafnia_less_silica_eV": -1.958, "slab_gap_eV": 3.15, "highest_filled_state_shares": {"O": 0.93, "Si": 0.01, "Hf": 0.0, "Be": 0.03, "Tb": 0.03}, "lowest_empty_state_shares": {"O": 0.41, "Si": 0.0, "Hf": 0.59, "Be": 0.0, "Tb": 0.0}, "threshold_shift_V": 0.536, "largest_force_left_eV_per_angstrom": 0.096, "dopants": {"Be": {"effective_coordination_number": 3.16, "oxygen_bond_angstrom": 1.592, "share_of_its_oxygens_on_Si": 0.58, "share_of_its_oxygens_on_Hf": 0.47}, "Tb": {"effective_coordination_number": 5.05, "oxygen_bond_angstrom": 2.261, "share_of_its_oxygens_on_Si": 0.6, "share_of_its_oxygens_on_Hf": 0.4}}, "Si_O_Si_bridges": 39, "oxygens_on_one_Si": 18, "O_O_bonds": 0}, "structure_from_the_learned_potentials": {"cell_angstrom": [10.5, 10.5, 28.0], "elements": "O O Si O O O O O O Si Si O Si Si Si O O O Si O O O Si O O O Si Si O O Si O O O Si O Si O O Si O O O O O Si O Si O Si Si O O Si Si Si O O O O O Si O O O O Si Si O O O O Hf Hf O Hf O O Hf O Hf O O Hf Hf O Hf O Hf O O O O O O Hf O O O O O Hf O Hf O O Hf Hf O O Hf O O O O O O O O O Hf O O O O Hf O O Hf Hf Hf O O Hf O Hf Hf O O O O O Hf O O Be O O Be O Tb O O O Tb O Be Be Be Be O", "tags": "10000100011111010100010000011110100100011101110110011100100100010010101011121212111122212122221111112211112121212221212212112212111122222222112211111111111111111", "positions_angstrom": [[5.42, 4.58, 10.128], [2.27, 1.735, 8.345], [4.449, 5.534, 6.147], [8.019, 7.15, 5.155], [8.524, 3.012, 6.379], [9.626, 5.816, 9.928], [5.318, 6.712, 5.406], [0.569, 9.319, 8.595], [6.514, 10.289, 7.645], [2.914, 0.75, 9.529], [0.78, 1.137, 11.835], [5.77, 8.463, 9.567], [1.292, 4.119, 11.646], [2.319, 3.287, 15.4], [6.81, 8.898, 8.462], [9.124, 6.983, 12.356], [5.598, 1.404, 5.782], [8.326, 9.041, 9.084], [6.651, 0.181, 6.047], [6.735, 7.722, 7.353], [9.37, 0.597, 7.798], [8.652, 8.955, 13.8], [8.494, 4.187, 7.492], [1.124, 5.967, 8.27], [9.398, 8.479, 6.846], [2.342, 7.92, 7.124], [1.857, 1.486, 6.757], [0.13, 4.858, 9.056], [4.356, 1.042, 10.217], [1.318, 7.288, 11.887], [9.152, 5.658, 11.45], [7.057, 4.287, 8.192], [5.391, 4.351, 12.691], [2.818, 5.676, 6.053], [5.484, 4.293, 8.537], [3.31, 3.815, 14.292], [4.62, 2.615, 6.28], [8.17, 0.663, 5.61], [8.886, 5.684, 7.076], [5.135, 7.994, 10.977], [1.015, 0.272, 13.188], [6.133, 6.81, 11.624], [1.88, 10.378, 6.525], [3.758, 7.249, 10.879], [2.636, 4.971, 12.041], [1.795, 7.921, 15.745], [4.791, 5.529, 7.743], [4.599, 7.234, 16.56], [4.963, 1.342, 12.753], [1.972, 9.331, 7.759], [1.638, 6.504, 6.804], [10.329, 4.727, 12.229], [1.323, 2.641, 12.232], [6.136, 5.178, 11.472], [9.27, 1.555, 6.475], [6.573, 7.714, 5.733], [1.411, 7.851, 17.325], [0.367, 1.914, 6.198], [4.869, 4.063, 5.548], [9.77, 0.986, 11.325], [4.868, 2.918, 7.881], [9.285, 6.987, 6.193], [3.149, 9.836, 8.751], [7.747, 4.814, 11.542], [9.59, 3.572, 8.52], [6.321, 9.27, 5.26], [5.373, 0.502, 11.403], [9.541, 9.507, 8.102], [1.806, 0.616, 10.689], [3.066, 2.214, 5.96], [1.159, 4.109, 10.045], [0.346, 6.641, 5.802], [4.674, 4.673, 18.712], [8.321, 5.241, 18.665], [0.743, 7.011, 14.873], [3.067, 0.727, 21.308], [4.822, 0.554, 17.146], [8.316, 9.819, 20.829], [3.1, 1.726, 17.734], [6.565, 7.414, 22.842], [9.948, 2.615, 16.617], [6.576, 0.678, 19.138], [7.879, 6.215, 14.376], [6.381, 2.057, 16.942], [10.066, 5.975, 21.319], [3.062, 4.601, 22.793], [8.32, 3.31, 22.416], [6.621, 0.968, 15.206], [4.818, 8.562, 22.413], [6.772, 8.675, 18.382], [1.318, 7.091, 21.027], [4.815, 1.846, 21.022], [4.817, 7.093, 21.024], [3.064, 9.851, 22.776], [8.221, 9.28, 16.516], [8.184, 10.081, 18.407], [8.367, 1.383, 17.261], [2.403, 1.642, 15.636], [6.063, 7.557, 15.921], [10.145, 6.477, 19.243], [10.065, 7.413, 22.842], [3.067, 5.974, 21.319], [0.724, 3.616, 15.191], [1.505, 4.149, 18.692], [7.163, 3.94, 17.667], [10.061, 9.61, 18.876], [6.566, 5.977, 21.316], [6.933, 5.291, 15.895], [10.07, 2.16, 22.836], [8.726, 4.021, 15.639], [8.317, 8.565, 22.414], [4.955, 5.65, 16.914], [8.322, 4.569, 20.836], [1.321, 1.845, 21.017], [1.312, 9.816, 20.829], [6.41, 5.722, 19.306], [6.569, 9.857, 22.785], [2.943, 5.704, 19.158], [4.822, 9.818, 20.83], [10.071, 4.603, 22.794], [0.774, 8.145, 19.091], [3.067, 2.157, 22.842], [4.817, 2.907, 17.814], [5.139, 9.41, 11.792], [4.812, 4.567, 20.837], [4.816, 3.31, 22.418], [10.222, 0.915, 15.405], [6.567, 4.604, 22.787], [6.334, 2.333, 13.679], [8.453, 0.06, 14.944], [4.964, 9.764, 18.663], [3.002, 3.076, 19.327], [8.315, 7.094, 21.025], [10.068, 0.726, 21.309], [6.566, 2.163, 22.838], [1.317, 8.56, 22.414], [6.566, 0.728, 21.311], [3.069, 7.411, 22.845], [10.066, 9.855, 22.784], [8.318, 1.845, 21.023], [3.32, 7.341, 15.549], [1.575, 9.386, 15.12], [1.319, 3.309, 22.415], [1.317, 4.565, 20.834], [3.16, 0.29, 19.145], [8.301, 1.064, 11.75], [6.086, 3.447, 15.351], [4.209, 8.129, 17.846], [3.795, 4.367, 13.001], [8.042, 6.505, 17.169], [0.402, 8.568, 13.126], [6.918, 0.841, 11.075], [9.956, 4.081, 18.177], [1.009, 2.175, 17.892], [9.975, 5.303, 14.441], [8.106, 1.521, 13.282], [2.578, 6.627, 11.533], [1.263, 0.452, 14.833], [8.187, 7.48, 13.518], [7.26, 7.993, 16.932], [2.595, 3.966, 16.892]]}, "structure_after_r2SCAN": {"cell_angstrom": [10.5, 10.5, 28.0], "elements": "O O Si O O O O O O Si Si O Si Si Si O O O Si O O O Si O O O Si Si O O Si O O O Si O Si O O Si O O O O O Si O Si O Si Si O O Si Si Si O O O O O Si O O O O Si Si O O O O Hf Hf O Hf O O Hf O Hf O O Hf Hf O Hf O Hf O O O O O O Hf O O O O O Hf O Hf O O Hf Hf O O Hf O O O O O O O O O Hf O O O O Hf O O Hf Hf Hf O O Hf O Hf Hf O O O O O Hf O O Be O O Be O Tb O O O Tb O Be Be Be Be O", "tags": "10000100011111010100010000011110100100011101110110011100100100010010101011121212111122212122221111112211112121212221212212112212111122222222112211111111111111111", "positions_angstrom": [[5.379, 4.572, 10.128], [2.27, 1.735, 8.345], [4.449, 5.534, 6.147], [8.019, 7.15, 5.155], [8.524, 3.012, 6.379], [9.565, 5.829, 9.91], [5.318, 6.712, 5.406], [0.569, 9.319, 8.595], [6.514, 10.289, 7.645], [2.851, 0.746, 9.54], [0.691, 1.219, 11.831], [5.758, 8.47, 9.563], [1.219, 4.186, 11.662], [2.034, 3.408, 15.398], [6.81, 8.898, 8.462], [8.982, 6.989, 12.374], [5.598, 1.404, 5.782], [8.326, 9.044, 9.089], [6.651, 0.181, 6.047], [6.735, 7.722, 7.353], [9.37, 0.597, 7.798], [8.412, 9.025, 13.753], [8.494, 4.187, 7.492], [1.124, 5.967, 8.27], [9.398, 8.479, 6.846], [2.342, 7.92, 7.124], [1.857, 1.486, 6.757], [0.103, 4.879, 9.051], [4.275, 1.079, 10.23], [1.226, 7.36, 11.941], [9.062, 5.684, 11.427], [7.057, 4.287, 8.192], [5.253, 4.402, 12.705], [2.818, 5.676, 6.053], [5.484, 4.293, 8.537], [3.065, 3.942, 14.324], [4.62, 2.615, 6.28], [8.17, 0.663, 5.61], [8.886, 5.684, 7.076], [5.046, 8.032, 10.946], [0.876, 0.359, 13.194], [6.008, 6.832, 11.623], [1.88, 10.378, 6.525], [3.647, 7.327, 10.83], [2.548, 5.061, 12.046], [1.472, 8.026, 15.795], [4.791, 5.529, 7.743], [4.268, 7.285, 16.563], [4.772, 1.364, 12.769], [1.972, 9.331, 7.759], [1.638, 6.504, 6.804], [10.24, 4.774, 12.215], [1.276, 2.705, 12.235], [6.034, 5.201, 11.482], [9.27, 1.555, 6.475], [6.573, 7.714, 5.733], [1.071, 7.984, 17.372], [0.367, 1.914, 6.198], [4.869, 4.063, 5.548], [9.664, 1.127, 11.347], [4.868, 2.918, 7.881], [9.285, 6.987, 6.193], [3.149, 9.836, 8.751], [7.652, 4.844, 11.552], [9.59, 3.572, 8.52], [6.321, 9.27, 5.26], [5.258, 0.546, 11.43], [9.541, 9.507, 8.102], [1.708, 0.651, 10.684], [3.066, 2.214, 5.96], [1.12, 4.153, 10.061], [0.346, 6.641, 5.802], [4.276, 4.726, 18.681], [7.938, 5.283, 18.642], [0.404, 7.143, 14.921], [2.663, 0.76, 21.294], [4.483, 0.599, 17.121], [7.913, 9.852, 20.815], [2.762, 1.786, 17.72], [6.161, 7.447, 22.828], [9.622, 2.691, 16.581], [6.202, 0.726, 19.134], [7.578, 6.32, 14.347], [6.045, 2.122, 16.901], [9.662, 6.008, 21.305], [2.659, 4.633, 22.778], [7.916, 3.343, 22.401], [6.366, 1.004, 15.176], [4.414, 8.594, 22.399], [6.412, 8.744, 18.349], [0.914, 7.124, 21.012], [4.411, 1.878, 21.008], [4.413, 7.126, 21.01], [2.66, 9.884, 22.762], [7.907, 9.324, 16.511], [7.813, 10.152, 18.382], [8.038, 1.448, 17.242], [2.121, 1.759, 15.625], [5.71, 7.642, 15.903], [9.732, 6.571, 19.237], [9.661, 7.446, 22.828], [2.663, 6.007, 21.305], [0.432, 3.704, 15.172], [1.134, 4.196, 18.684], [6.839, 3.974, 17.63], [9.682, 9.723, 18.901], [6.162, 6.01, 21.302], [6.62, 5.355, 15.838], [9.666, 2.193, 22.821], [8.418, 4.12, 15.614], [7.913, 8.597, 22.4], [4.631, 5.698, 16.887], [7.918, 4.602, 20.822], [0.917, 1.877, 21.003], [0.908, 9.849, 20.814], [6.021, 5.744, 19.289], [6.165, 9.889, 22.771], [2.555, 5.764, 19.156], [4.418, 9.85, 20.816], [9.667, 4.636, 22.779], [0.369, 8.23, 19.116], [2.663, 2.19, 22.828], [4.472, 2.97, 17.77], [5.07, 9.443, 11.772], [4.408, 4.6, 20.822], [4.412, 3.343, 22.403], [9.957, 0.978, 15.41], [6.163, 4.636, 22.773], [6.154, 2.366, 13.656], [8.198, 0.098, 14.936], [4.6, 9.819, 18.643], [2.649, 3.13, 19.309], [7.911, 7.126, 21.011], [9.665, 0.758, 21.295], [6.163, 2.196, 22.824], [0.913, 8.593, 22.399], [6.163, 0.761, 21.296], [2.665, 7.444, 22.831], [9.662, 9.887, 22.77], [7.914, 1.877, 21.008], [2.967, 7.391, 15.585], [1.32, 9.493, 15.167], [0.915, 3.342, 22.401], [0.913, 4.598, 20.82], [2.785, 0.336, 19.122], [8.202, 1.189, 11.803], [5.801, 3.482, 15.314], [3.873, 8.158, 17.866], [3.65, 4.45, 13.044], [7.664, 6.558, 17.162], [0.216, 8.666, 13.118], [6.796, 0.965, 11.168], [9.602, 4.144, 18.167], [0.671, 2.257, 17.862], [9.696, 5.406, 14.403], [7.972, 1.612, 13.338], [2.482, 6.719, 11.541], [1.011, 0.548, 14.838], [7.96, 7.545, 13.466], [6.911, 8.055, 16.913], [2.258, 4.085, 16.901]]}, "notes_on_the_results": {"known_limit": "Where our DFT code holds a lanthanide's 4f shell in the core, it uses pslibrary's PAW files with an added f projector. That projector was set by agreement with VASP, so a repeat in VASP isn't wholly independent. "}, "run_times": ["melt and quench of 2 cells with the learned potential PET-MAD, 64 runs (161 atoms): 2,638 to 6,477 s each on 4 vCPUs (AMD EPYC, Intel Xeon).", "r²SCAN relaxation in our DFT code, 128 runs (161 atoms): 132 to 972 s each on 16 vCPUs (AMD EPYC, Intel Xeon).", "HSE06 single point in our DFT code, 4 runs (161 atoms): 801 to 875 s each on 16 vCPUs (AMD EPYC, Intel Xeon)."]}